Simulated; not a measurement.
{"formula": "Ga2CrSbO8", "space_group": "Cmmm", "property": "magnetic ground state among collinear orders", "method": {"name": "r²SCAN+U (U = 1 eV on Cr)", "program": "dft", "known_error": "On oxides and halides with a U in our tests, it told rightly whether a magnet has a net moment or is an antiferromagnet in 158 of 184, missed measured ordered moments by 0.3 μB on average, and gave an order to 10 of 11 that really have none. Its competing phases and elements may have used one too. Put on one zero, their energies agreed within 0.13 meV per atom in nine of ten, but about one magnetic run in fifty ended in another state."}, "notes": ["The moments are spins alone, and a site's is that within a sphere whose radius is about 0.4 of its atom's shortest bond.", "A label such as O1 counts that element's sites, in the structure's order.", "The values with spin–orbit coupling rest on a further run, with no atom moved and the spins started along c. All the others leave it out."], "caution": "Some of these results are doubtful; see the notes after them.", "structure": {"cell": {"a": 6.294, "b": 6.465, "c": 5.997}, "sites": [["Ga", "4k", 0, 0, 0.2461], ["Cr", "2b", 0.5, 0, 0], ["Sb", "2c", 0.5, 0, 0.5], ["O", "4g", 0.2104, 0, 0], ["O", "4h", 0.1927, 0, 0.5], ["O", "8n", 0, 0.3068, 0.2389]], "relaxed_in": "r²SCAN+U (U = 1 eV on Cr)", "starting_structure": "a calculated one from the Alexandria database"}, "values": {"magnetic_order": "antiferromagnetic", "kind_of_order_is_decided_in_this_method": true, "net_moment_μB_per_formula_unit": 0.0, "site_moments_μB": {"Cr": [1.12, -1.12], "O1": [0.12, -0.12], "O3": [0.03, -0.03]}, "with_spin_orbit": {"sizes_of_spin_moments_μB": {"Cr": 1.12}}, "without_it_on_the_same_k_points": {"sizes_of_spin_moments_μB": {"Cr": 1.12}}, "list_of_orders": [{"order": "the ground state's order (spins opposed in none of the Cr–Cr pairs at 4.51 Å and all at 6.00 Å)", "energy_meV_per_magnetic_atom": -0.9}, {"order": "parallel spins", "energy_meV_per_magnetic_atom": 0}, {"order": "spins opposed in half of the Cr–Cr pairs at 4.51 Å and all at 6.00 Å", "energy_meV_per_magnetic_atom": 1.8}, {"order": "spins opposed in half of the Cr–Cr pairs at 4.51 Å and none at 6.00 Å", "energy_meV_per_magnetic_atom": 2.2}, {"order": "spins opposed in all of the Cr–Cr pairs at 4.51 Å and all at 6.00 Å", "energy_meV_per_magnetic_atom": 3.5}]}, "ground_state": {"method": "r²SCAN+U", "program": "dft", "energy_above_hull_meV_per_atom": 70}, "notes_on_the_results": {"notes": ["By their coarse meshes of k-points, the list's energies can be several meV off.", "Spins are parallel out to 4.51 Å, and opposed in all of the Cr–Cr pairs at 6.00 Å and in none at 6.29 Å. The spins form alternating (001) layers, 6.0 Å apart.", "This is the lowest state found from 11 collinear starts. The list's distances and energies, per Cr, are from rougher runs with fewer k-points, on the structure relaxed from parallel spins. With the full k-points, and relaxed only where that promised a gain, this state lies 1.1 meV per Cr below parallel spins. Relaxing this order promised next to no gain, so its structure is the one to which the parallel start relaxed. The list leaves out further states, from +4.3 up. In the list, the state at 0 is a metal.", "The electrons with a U may settle in several states, and this is the lowest that a search found in this cell.", "In our tests on oxides of tetravalent or pentavalent Cr, so narrow a gap in r²SCAN with a U was typically a quarter of HSE06's. So it may be several times too narrow, though the only one that we could set against measurement was too wide."]}}